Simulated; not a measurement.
{"series": "Substitutes for Si, and its vacancy, at the basal 90° Shockley partial (Si core; double period) in 4H-SiC", "what_changes": "the defect", "about": "These values are gathered from the members' own records, and the series may have further members that aren't given here. A pair of members is compared in the methods that have both. The methods disagree on it if two put it in opposite orders, each by more than any stated margin, and it's otherwise too close to tell if one is within that margin. Signs are counted likewise. A percentage is null where the mean size is within the margin. Agreement between methods doesn't show that they're right.", "quantities": [{"quantity": "the binding energy at the best place found, with the Fermi level at mid-gap unless a note says otherwise, in eV (positive for attraction)", "methods_and_checks": ["Plane-wave PAW DFT, on periodic arrays of dislocations 1 to 4 nm apart. r²SCAN relaxed the structures, and the other methods are single points. This kind of calculation missed its small check against measurements. In Si, r²SCAN binds neutral O 44% and neutral B 90% more strongly than measured, and neutral Au 53% more weakly, though measurements average over sites. A weaker check of sites, mostly against images of nitride alloys, passed with 9 of 10: in eight cases in GaN, AlN and diamond (four from one experiment) r²SCAN puts the solute on the observed side of the core, as its size alone would, and in GaN it picks the dislocation that gathers more Al, but not the one that gathers more Mg. Binding energies in other hosts, and the charge levels, are unchecked."], "members": [{"member": "vacancy", "note": "Its charge is +1 at the core and +1 in the perfect crystal.", "r²SCAN": 3.47, "HSE06": 3.35, "dielectric-dependent r²SCAN hybrid": 3.54}, {"member": "Be", "note": "Its charge is 0 at the core and −2 in the perfect crystal.", "r²SCAN": 1.86, "HSE06": 2.12, "dielectric-dependent r²SCAN hybrid": 2.01}, {"member": "B", "note": "Its charge is +1 at the core and −1 in the perfect crystal.", "r²SCAN": 0.8, "HSE06": 0.99, "dielectric-dependent r²SCAN hybrid": 0.93}, {"member": "C", "r²SCAN": 1.44, "HSE06": 1.39, "dielectric-dependent r²SCAN hybrid": 1.48}, {"member": "N", "note": "Its charge is 0 at the core and +1 in the perfect crystal. The guest has left its site and is bonded to Si, as when it changes places with a neighbour, both at the core and in the perfect crystal.", "r²SCAN": 2.13, "HSE06": 1.93, "dielectric-dependent r²SCAN hybrid": 2.21}, {"member": "Mg", "note": "Its charge is 0 at the core and −2 in the perfect crystal.", "r²SCAN": 1.52, "HSE06": 1.78, "dielectric-dependent r²SCAN hybrid": 1.64}, {"member": "Al", "note": "Its charge is −1 at the core and −1 in the perfect crystal.", "r²SCAN": 0.57, "HSE06": 0.59, "dielectric-dependent r²SCAN hybrid": 0.59}, {"member": "P", "note": "Its charge is +1 at the core and +1 in the perfect crystal.", "r²SCAN": 0.75, "HSE06": 0.7, "dielectric-dependent r²SCAN hybrid": 0.76}, {"member": "Sc", "note": "Its charge is −1 at the core and −1 in the perfect crystal.", "r²SCAN": 1.48, "HSE06": 1.49, "dielectric-dependent r²SCAN hybrid": 1.53}, {"member": "Ti", "r²SCAN": 0.88, "HSE06": 0.86, "dielectric-dependent r²SCAN hybrid": 0.89}, {"member": "V", "r²SCAN": 0.9, "HSE06": 0.86, "dielectric-dependent r²SCAN hybrid": 0.9}, {"member": "Cr", "r²SCAN": 0.62, "HSE06": 0.62, "dielectric-dependent r²SCAN hybrid": 0.6}, {"member": "Fe", "note": "Its charge is 0 at the core and −1 in the perfect crystal.", "r²SCAN": 1.38, "HSE06": 1.37, "dielectric-dependent r²SCAN hybrid": 1.31}, {"member": "Ni", "note": "Its charge is −1 at the core and −1 in the perfect crystal.", "r²SCAN": 1.95, "HSE06": 1.94, "dielectric-dependent r²SCAN hybrid": 1.87}, {"member": "Cu", "note": "Its charge is 0 at the core and −1 in the perfect crystal. Its record lists doubts.", "r²SCAN": 2.45, "HSE06": 2.64, "dielectric-dependent r²SCAN hybrid": 2.55}, {"member": "Ga", "note": "Its charge is −1 at the core and −1 in the perfect crystal.", "r²SCAN": 0.54, "HSE06": 0.57, "dielectric-dependent r²SCAN hybrid": 0.56}, {"member": "Ge", "r²SCAN": 0.28, "HSE06": 0.26, "dielectric-dependent r²SCAN hybrid": 0.27}, {"member": "As", "note": "Its charge is +1 at the core and +1 in the perfect crystal.", "r²SCAN": 0.95, "HSE06": 0.89, "dielectric-dependent r²SCAN hybrid": 0.95}, {"member": "Nb", "note": "Its charge is +1 at the core and +1 in the perfect crystal.", "r²SCAN": 1.06, "HSE06": 1.0, "dielectric-dependent r²SCAN hybrid": 1.05}, {"member": "Mo", "r²SCAN": 1.11, "HSE06": 1.09, "dielectric-dependent r²SCAN hybrid": 1.12}, {"member": "In", "note": "Its charge is −1 at the core and −1 in the perfect crystal.", "r²SCAN": 1.22, "HSE06": 1.21, "dielectric-dependent r²SCAN hybrid": 1.25}, {"member": "Sn", "r²SCAN": 0.95, "HSE06": 0.92, "dielectric-dependent r²SCAN hybrid": 0.97}, {"member": "Ta", "note": "Its charge is +1 at the core and +1 in the perfect crystal.", "r²SCAN": 0.98, "HSE06": 0.95, "dielectric-dependent r²SCAN hybrid": 0.99}, {"member": "W", "note": "Its charge is 0 at the core and +1 in the perfect crystal.", "r²SCAN": 1.19, "HSE06": 1.09, "dielectric-dependent r²SCAN hybrid": 1.24}], "agreement": {"margin": 0.03, "all methods": {"on_each_member's_sign": {"agree": 24, "disagree": 0}, "on_each_pair's_order": {"agree": 256, "disagree": 7, "too_close_to_tell": 13}}, "HSE06 against r²SCAN": {"on_each_member's_sign": {"agree": 24, "disagree": 0}, "on_each_pair's_order": {"agree": 256, "disagree": 7, "too_close_to_tell": 13}, "mean_difference": 0.00542, "mean_absolute_difference_as_percent_of_the_mean_size": 5.9, "mean_absolute_difference_in_changes_between_members_as_percent_of_their_mean_size": 15.3}, "dielectric-dependent r²SCAN hybrid against r²SCAN": {"on_each_member's_sign": {"agree": 24, "disagree": 0}, "on_each_pair's_order": {"agree": 265, "disagree": 2, "too_close_to_tell": 9}, "mean_difference": 0.0304, "mean_absolute_difference_as_percent_of_the_mean_size": 3.6, "mean_absolute_difference_in_changes_between_members_as_percent_of_their_mean_size": 8.4}}}]}